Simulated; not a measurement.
{"material": "amorphous Lu₅₀Ta₅₀ oxide", "nominal_atomic_percent": {"Lu": 16.67, "O": 66.67, "Ta": 16.67}, "how_its_cells_were_made": "The learned potential PET-MAD-S 1.6 cooled 6 melts of about 102 atoms (starting temperature 4200 to 4500 K) at 93 to 99 K/ps, with its pressure corrected to DFT's, to 45% of their starting temperature, and then to 300 K in a few ps. VASP, in r²SCAN+rVV10 without spin, then relaxed each glass's atoms and volume at 0 K. Springs kept the hot anions from pairing. So fast a quench leaves more disorder than a real glass has, and the composition may really crystallise or unmix.", "cells": 6, "density": {"method": "The volume that VASP's r²SCAN+rVV10 gave after the learned potential's quench.", "known_error": "It was 4% from the measured density (root mean square) in 45 oxide glasses and dense films.", "g_per_cm3": 8.58}, "thermal_conductivity": {"method": "Calculated by the harmonic theory of Allen and Feldman, in r²SCAN+rVV10 without spin, by our plane-wave PAW DFT code. That relaxed each cell's atoms again at its volume, to 0.003 eV/Å, and found its force constants by perturbation theory, at 500 eV and Γ. They were interpolated to 4×4×4 wavevectors, with the long-ranged forces of the Born charges. A mode's diffusivity sums its couplings to the others by the heat flux, and we gave that sum's delta function a Gaussian's standard deviation of 1 meV, which is four spacings of the lower half of the modes. The modes have Bose–Einstein statistics, and the structure is frozen at every temperature. Anharmonicity, the long free paths of sound waves, any electrons' heat and a film's interfaces are left out.", "known_error": "It usually reads low, and it failed its check on films. For about 55 bulk oxide glasses at room temperature, it gave a median 0.8 of the measured value, and 0.65 to 1.1 for eight in ten. About a quarter of those were measured as diffusivities, which we multiplied by our own heat capacities. For 19 oxide and nitride films the median was 0.8 too, but that range was 0.5 to 1.6, and it predicted the changes between one laboratory's films no better than assuming none. In–Zn and In–Ga–Zn oxides read 0.45 to 0.75, and no oxide of Hf or Zr could be checked. Other temperatures are nearly unchecked, and the cold values can be much lower still, as Si₃N₄'s was at 100 K.", "numerical_tests": "In tests on three to fourteen oxide cells each, other k-points, a higher cutoff or HSE06 moved the value at 300 K by under 2%. Twice the atoms moved Al₂O₃'s by 2%, and SiO₂'s by −1 ± 8%. VASP's force constants, with our own sum, agreed within 3% in two cells.", "cautions": ["Some of these results are doubtful; see the notes after them."], "at_300_k_w_per_m_k": 0.667, "its_standard_error_over_the_cells": 0.02, "by_cell_at_300_k_w_per_m_k": {"1": 0.585, "2": 0.666, "3": 0.701, "4": 0.703, "5": 0.735, "6": 0.61}, "thermal_diffusivity_at_300_k_mm2_per_s": 0.286, "by_temperature_w_per_m_k": {"100 K": 0.354, "150 K": 0.469, "200 K": 0.555, "250 K": 0.62, "300 K": 0.667, "400 K": 0.727, "500 K": 0.76, "600 K": 0.781}, "notes_on_the_results": {"cautions": ["In cells 1 and 2, some interpolated modes away from Γ are imaginary, and are left out."]}}, "minimum_thermal_conductivity": {"method": "Cahill and Pohl's formula, for comparison, with the speeds of sound from Voigt's averages of VASP's r²SCAN+rVV10 elastic constants. For those a learned potential proposed how the ions follow a strain.", "known_error": "For about 75 oxides and nitrides, the value at 300 K was a median 1.0 times the measured one, and 0.7 to 1.6 for eight in ten. Such cells' Young's moduli average about a fifth under the measured ones, so the speeds are probably a tenth low.", "longitudinal_and_transverse_speeds_km_per_s": [4.32, 2.25], "at_300_k_w_per_m_k": 0.8, "at_high_temperature_w_per_m_k": 0.86}, "thermodynamics": {"method": "Our harmonic sums over the same r²SCAN+rVV10 modes of our DFT code, at constant volume.", "known_error": "They weren't checked against measurements. They leave out anharmonicity, expansion, the glass transition and the configurational entropy.", "heat_capacity_j_per_g_k": {"100 K": 0.124, "150 K": 0.177, "200 K": 0.218, "250 K": 0.249, "300 K": 0.272, "400 K": 0.301, "500 K": 0.318, "600 K": 0.329}, "vibrational_entropy_at_300_k_j_per_k_and_mole_of_atoms": 21.7, "zero_point_energy_mev_per_atom": 66.5}, "vibrations": {"method": "Our sums over the same harmonic r²SCAN+rVV10 modes and Allen–Feldman diffusivities of our DFT code, with the cells pooled. A participation ratio is 1 where all atoms share a mode's energy equally.", "known_error": "They weren't checked against measurements. In four cells of various glasses, VASP's wavenumbers agreed within about 5 cm⁻¹ (root mean square). So small a cell describes the lowest band poorly, and overstates a localised mode's participation ratio.", "columns": ["per cent of the modes", "their mean diffusivity in mm²/s", "per cent of the conductivity at 300 K", "their mean participation ratio at Γ", "per cent of the infrared intensity at Γ, by the Born charges of every cell"], "by_wavenumber_per_cm": {"0 to 50": [2.8, 0.651, 8.4, 0.19, 0.2], "50 to 100": [10.0, 0.406, 18.5, 0.25, 0.8], "100 to 150": [10.8, 0.326, 15.6, 0.28, 2.0], "150 to 200": [9.3, 0.245, 9.9, 0.34, 3.4], "200 to 250": [7.5, 0.195, 6.1, 0.33, 4.9], "250 to 300": [6.8, 0.229, 6.2, 0.31, 8.1], "300 to 350": [6.5, 0.243, 5.9, 0.3, 10.6], "350 to 400": [6.7, 0.253, 6.0, 0.3, 12.6], "400 to 450": [6.6, 0.246, 5.4, 0.27, 9.2], "450 to 500": [5.8, 0.242, 4.3, 0.25, 8.5], "500 to 550": [4.6, 0.241, 3.1, 0.22, 7.2], "550 to 600": [4.4, 0.246, 2.7, 0.21, 7.5], "600 to 650": [4.9, 0.266, 3.0, 0.22, 9.8], "650 to 700": [3.7, 0.27, 2.0, 0.23, 5.7], "700 to 750": [2.4, 0.325, 1.4, 0.22, 3.2], "750 to 800": [2.4, 0.228, 0.9, 0.17, 2.5], "800 to 850": [2.3, 0.113, 0.4, 0.11, 1.6], "850 to 900": [1.9, 0.078, 0.2, 0.07, 1.5], "900 to 950": [0.6, 0.035, 0.0, 0.04, 0.5], "950 to 1000": [0.1, 0.031, 0.0, 0.04, 0.2]}}, "dielectric_response": {"method": "Perturbation theory in r²SCAN+rVV10 by our DFT code, on a shifted 2×2×2 mesh, with the ions' part from the harmonic modes at Γ. One soft mode can dominate that part in a cell, so these are medians over every cell.", "known_error": "These weren't themselves checked against measurements. In 356 oxide cells both constants were a median 2% above those of a method in VASP, whose static constant erred by about 25% against measured oxides. That one was 1.6 to 1.8 times too high for five of nine films with much La or Zr, and only 0.4 to 0.6 of the four highest measured constants, those of Nb₂O₅, SrTa₂O₆, LaLuO₃ and a bismuth borate.", "electronic_dielectric_constant": 4.09, "static_dielectric_constant": 18.7, "mean_born_charges_e": {"Lu": 3.85, "O": -2.33, "Ta": 5.5}}, "run_times": ["r²SCAN+rVV10 relaxation, perturbation theory with a field and Allen–Feldman sums in our DFT code, 6 runs (102 atoms): 754 to 870 s each on 16 vCPUs (AMD EPYC)."]}